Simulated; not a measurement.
{"formula": "Y2SiO5", "space_group": "C2/c", "property": "point defect", "of": {"defect": "Y vacancy", "site": ["Y", "8f", 0.0367, 0.2446, 0.4653]}, "method": {"name": "r²SCAN supercell at one k-point, searched from several starting structures in PBEsol, corrected for its size, and set against HSE06's band edges", "program": "VASP 6.6.1, with our DFT code for the band edges and the permittivity, and pydefect 0.10.1 for the correction", "known_error": "This sort of defect wasn't checked systematically, but donors' levels deeper than 0.1 eV were 0.4 eV from measured ones on average, and anion vacancies' 0.6 eV; formation energies were 0.5 eV off for Schottky and Frenkel pairs, nearly all in halides, and a like calculation of neutral oxygen vacancies was 0.8 eV off."}, "notes": ["Each charge's spin was chosen at a k-point that splits degenerate levels, and in PBEsol unless another came close there, so a higher one may be the true one. Only the nearest neighbours are listed, so longer bonds may be left out. An element's sites are numbered in the order in which the structure lists them.", "The remaining notes are on the crystal's structure and ground state.", "The gap in r²SCAN is typically 20 to 30% too narrow, by our tests."], "caution": "Some of these results are doubtful; see the notes after them.", "structure": {"cell": {"a": 14.431, "b": 6.739, "c": 10.426, "beta": 122.2}, "sites": [["Y", "8f", 0.0367, 0.2446, 0.4653], ["Y", "8f", 0.1416, 0.1234, 0.8352], ["Si", "8f", 0.1814, 0.4094, 0.3075], ["O", "8f", 0.0178, 0.0954, 0.8974], ["O", "8f", 0.0898, 0.4978, 0.1415], ["O", "8f", 0.1191, 0.2133, 0.3206], ["O", "8f", 0.2036, 0.1466, 0.6751], ["O", "8f", 0.2005, 0.4319, 0.9371]], "relaxed_in": "r²SCAN", "starting_structure": "a measured one from the Crystallography Open Database"}, "values": {"stable_charges": null, "transition_levels": null, "formation_energy_with_fermi_level_at_valence_band_top_eV": null, "formation_energy_with_fermi_level_in_mid_gap_eV": null}, "ground_state": {"method": "r²SCAN", "program": "our DFT code", "energy_above_hull_meV_per_atom": 0, "magnetic_order": "none"}, "notes_on_the_results": {"notes": ["Charges from +3 to −3 were calculated, in a supercell of 96 atoms whose images lie 10.4 Å apart. There, at one mean-value k-point, away from Γ, VASP relaxed 136 defect structures with PBEsol, and then, with r²SCAN, the best at each charge that the defect held. A relaxation stops, often at its first step in the second functional, once it is predicted to gain under 4 meV more in the first or 8 meV in the second, and that gain is counted. One that runs out of steps may have up to 50 meV left. The size correction (after Kumagai and Oba) uses a static permittivity of 10.0 to 12.0 by axis. Each of two sites of Y had its own search through the charges. The numbers here are for the site Y1, on which the defect costs least in PBEsol at a charge of −3.", "The band edges are HSE06's, by our DFT code, 6.5 eV apart. Aligned by the mean electrostatic potential, HSE06's valence-band top lies 0.76 eV below r²SCAN's, and its conduction-band bottom 0.29 eV above r²SCAN's, whose gap is 5.45 eV with the supercell's settings. Unless it is said below, a deep level stays put while those edges move, so its depth changes by that edge's shift.", "The defect's levels aren't settled, since at a charge of +3 a run didn't finish or didn't settle.", "The study goes on without counting those runs of the defect, so none of the numbers below is settled. As the Fermi level rises through the gap, the defect's charge goes from +3 to +2, then +1, then 0, then −1, then −2, then −3. (+3/+2) lies 0.44 eV above the valence-band top and 6.07 eV below the conduction-band bottom. (+2/+1) lies 0.81 eV above the valence-band top and 5.70 eV below the conduction-band bottom. (+1/0) lies 1.23 eV above the valence-band top and 5.28 eV below the conduction-band bottom. (0/−1) lies 1.71 eV above the valence-band top and 4.80 eV below the conduction-band bottom. (−1/−2) lies 1.95 eV above the valence-band top and 4.56 eV below the conduction-band bottom. (−2/−3) lies 2.30 eV above the valence-band top and 4.21 eV below the conduction-band bottom.", "At a charge of −3, its 7 nearest O (at first 2.21 to 2.62 Å away) move by 0.2 to 0.4 Å outwards. At a charge of −2, with one unpaired electron and 72% of the atoms' spin on one O, its 7 nearest O (at first 2.21 to 2.62 Å away) move by 0.2 to 0.4 Å outwards. At a charge of −1, its 7 nearest O (at first 2.21 to 2.62 Å away) move by up to 0.4 Å outwards and 0.1 Å inwards, and two O have formed a bond of 1.52 Å. At a charge of 0, with one unpaired electron and 91% of the atoms' spin on two O, one O atom nearby moves 1.0 Å, and then has 1 O at 1.34 Å. At a charge of +1, with two unpaired electrons and 84% of the atoms' spin on two O, one O atom nearby moves 1.5 Å towards the site, and then has 1 O at 1.26 Å, while one other O atom moves 0.9 Å towards the site.", "Formation energy, not settled: 2.00 eV with the Fermi level in mid-gap (3.32 eV at the valence-band top and −7.76 eV at the conduction-band bottom), under the conditions of growth that favour the defect most, with a chemical potential, counted from the element at 0 K, of −8.32 eV for Y, in equilibrium with O₂ gas at 1000 K and 1 bar and solid Y₂Si₂O₇ from the Materials Project. Under the conditions that favour it least, it costs 6.05 eV more. Where the energy is below zero, the defect would form until it had moved the Fermi level.", "At a charge of −2 the defect can capture an electron from the conduction-band bottom, which frees 4.21 eV. Its luminescence isn't settled, since its levels aren't, so these numbers are only for information. The atoms then move, by 2.9 amu^½ Å in mass-weighted distance, and give 1.35 eV to phonons, so the emission peaks at 2.85 eV. Of that relaxation, 0.39 eV is the correction for the cell's size, mostly for the ions' polarisation beyond it. The motion and its forces are only those within the cell. By the forces that set off that motion, the phonons' mean energy is 53 meV, and so the Huang–Rhys factor is 26. That makes the band 0.63 eV wide at half its height in the cold, and 0.72 eV at 300 K. The two states' parabolas cross 1.5 eV up, which is the classical barrier to capture without light. Any error in HSE06's gap passes into these energies.", "At a charge of +3, +1, 0 and −1 at least one starting structure didn't settle, or rearranged the whole cell, and is left out. At a charge of −1 or above, the vacancy's holes can bond the anions around it in many ways. So further starting structures brought those anions together, or moved one towards the empty site. The most promising new structures, if any, were also relaxed in r²SCAN, and count where it finds them clearly lower. A still lower one isn't ruled out.", "The levels on the other site are only for information, and are from r²SCAN's energies, counted from HSE06's valence-band top. On Y2 it costs 0.07 eV more in mid-gap, and has (+1/−1) unsettled at 1.07 eV; (−1/−2) unsettled at 1.89 eV; (−2/−3) at 2.70 eV, though that isn't settled. On Y2 the levels aren't settled, since at a charge of +2 a run didn't finish or didn't settle. So a lower state on another site may have been missed."]}, "run_times": {"this_property": ["Our DFT code, r²SCAN single point (32 atoms, 30 k-points): 17 s on 4 vCPUs (Intel Xeon 6975P-C).", "Our DFT code, HSE06 single point with band energies (32 atoms, 16 k-points, bands at 4 k-points): 2.1 min on 16 vCPUs (AMD EPYC).", "Our DFT code, r²SCAN single point with band energies (32 atoms, 60 k-points, bands at 4 k-points): 10 s on 16 vCPUs (AMD EPYC).", "Our DFT code, r²SCAN DFPT Γ-point phonons, permittivity and Born charges with their ground state (32 atoms, 30 k-points, further k-points of its own for the field's response): 86 s on 16 vCPUs (AMD EPYC).", "pydefect, finite-size charge corrections, 142 runs: 1 to 6 s each on 4 vCPUs, summing to 6.2 min.", "Its runs, timed or not, include those on the perfect crystal, and any on an element, but not those behind its hull of competing phases."]}}